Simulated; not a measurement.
{"formula": "KGeBr3", "space_group": "P2_1/m", "property": "lattice thermal conductivity", "of": {"temperature_K": 300}, "method": {"name": "harmonic phonons by finite displacements in r²SCAN+rVV10", "program": "Our DFT code for the forces and phonopy 4.13 for the interpolation, with our own scripts for the force constants and sums", "known_error": "In our tests of r²SCAN, 11 of 136 crystals with a measured structure had an imaginary mode, and in 7 crystals whose lowest mode was at 20i to 73i cm⁻¹, VASP's lay within 9 cm⁻¹ of it."}, "notes": ["Wavevectors q are in the reciprocal axes of the conventional cell.", "The remaining notes are on the crystal's structure and ground state.", "The gap of a halide in r²SCAN+rVV10 is typically 25 to 35% too narrow, by our tests."], "values": {"conductivity_W_per_m_K": null}, "structure": {"cell": {"a": 5.921, "b": 7.289, "c": 7.709, "beta": 105.79}, "sites": [["K", "2e", 0.1814, 0.25, 0.2981], ["Ge", "2e", 0.4328, 0.25, 0.8958], ["Br", "2e", 0.8451, 0.25, 0.8747], ["Br", "4f", 0.3074, 0.5042, 0.6749]], "relaxed_in": "r²SCAN+rVV10", "starting_structure": "a calculated one from the Materials Project"}, "ground_state": {"method": "r²SCAN+rVV10", "program": "our DFT code", "energy_above_hull_meV_per_atom": 0, "magnetic_order": "none"}, "notes_on_the_results": {"notes": ["No conductivity was calculated, since the Boltzmann equation needs every phonon to be real.", "There are imaginary modes at 3 of the 8 wavevectors that were calculated. The lowest calculated mode is 27i cm⁻¹ at q = (0, 0, 1/2). It has 75% of its kinetic energy on Br, 13% on K and 12% on Ge. So the crystal would distort at 0 K, unless zero-point motion prevents it. Heat can make such a structure stable, which harmonic phonons can't show."]}, "run_times": {"this_property": ["Our DFT code, r²SCAN+rVV10 single point, 19 runs (10 atoms, 48 k-points): 29 to 42 s each on 4 vCPUs (Intel Xeon), summing to 11 min.", "Our DFT code, r²SCAN+rVV10 single point, 59 runs (20 atoms, 24 k-points): 7 to 25 s each on 16 vCPUs, summing to 16 min.", "Our DFT code, r²SCAN DFPT permittivity and Born charges with their ground state (10 atoms, 36 k-points, further k-points of its own for the field's response): 26 s on 16 vCPUs (Intel Xeon).", "phonopy, phonon spectrum and thermal properties from given force constants (10 atoms): 3 s on 4 vCPUs (AMD EPYC).", "phonopy, phonon density of states from given force constants (10 atoms): 1 s on 4 vCPUs (AMD EPYC).", "Together these used 5.1 vCPU-hours."]}}